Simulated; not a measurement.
{"property": "capture of carriers at a defect's level", "host": "SiGe, ordered as zinc blende (the real alloy is random)", "formula": "SiGe", "space_group": "F-43m", "defect": "an interstitial vanadium (V, which isn't a vacancy)", "symbol": "V_i", "level": "(+1/0)", "method": "Every value is calculated by DFT, and not measured, in our plane-wave PAW DFT code. Each is under its method's name: the screened hybrid HSE06; DD-r²SCAN, which is r²SCAN with a share of 1/ε∞ = 0.081 of unscreened exact exchange; the middle-range hybrid HISS; or plain r²SCAN, whose gap is too narrow. The cell has 216 sites, on r²SCAN's lattice, with a shifted 2×2×2 k-mesh and smooth cutoffs centred on 360 eV (HSE06 and HISS) and 390 eV (DD-r²SCAN and r²SCAN). The defect's runs and the band edges take large frozen cores for Ge. Each charge's start came from a search of many sites, shapes and spins in r²SCAN and HSE06. HSE06 relaxed those starts. To find two states that a downhill path joins, one charge's structure is then given the other charge and relaxed. Each method relaxed both states at those spins, and followed each along the line through the minima, with closed shells kept unpolarised. Lower electronic states were searched for at both minima's structures, and not at the other points. The points take a looser SCF tolerance than the default, which moved a test's energy by under 0.2 meV. Where the carrier leaves its orbital on the defect, the difference of the two curves is extended as a straight line. Levels have Kumagai and Oba's correction (Phys. Rev. B 89, 195205), and count from that method's own band edges. Cross-sections follow Alkauskas, Yan and Van de Walle (Phys. Rev. B 90, 075202), on each method's anharmonic curves. All take HSE06's electron–phonon coupling with the bands within 26 meV of the edge, uncorrected for the cell's charge, and a point charge's Sommerfeld factor at HSE06's harmonic mean mass. That analysis is by our own code. There is no spin–orbit coupling, dispersion term, vibrational entropy or narrowing of the gap by vibrations.", "lab_check": {"result": "This kind missed most of the marks that were set before it was compared with measurements. Only its levels passed. The figures are HSE06's, mostly for Si, Ge and GaN, and no gate oxide or silicon nitride was checked.", "levels": "Passed in HSE06 and DD-r²SCAN, and missed in the other two. 55 of 57 were found, and missed by 0.13 eV on average (10% of the gap), and by up to 0.67. DD-r²SCAN's missed by 0.13, HISS's by 0.18 and r²SCAN's by 0.28. Differences within a host missed by 0.14 eV, which is 90% of their mean size, though those over 0.2 eV had the right sign in 93% of pairs. The only three in oxides (Ga₂O₃ and ZnO) were all about 0.4 eV too shallow (34 to 71% of their depth). HSE06's gaps of GaN and AlN are 8% too narrow, and the other hybrids' 5 to 16% too wide. Oxides' gaps may be further off.", "relaxation_energies": "Missed. 20 were too large by 0.17 eV on average (53% of the measured mean), as an offset and not a factor, and the other hybrids' were larger still. In GaN about 0.07 eV of that comes from how the measured ones are defined. Changes within a host were good to 28%, and those over 0.1 eV had the right sign in 96% of pairs. Ten phonon energies were 37% too low, largely as they leave out the ions beyond the cell.", "light": "Missed. All 16 energies were too low, by 0.45 eV on average (17%; DD-r²SCAN's missed by 12% and HISS's by 11%) and by up to 1.3 in ZnO, though changes over 0.2 eV within a host all had the right sign. Ten widths in GaN were within 11% on average, but their order was unreliable.", "cross_sections": "Missed badly. 30 of 44 got a value. The 16 that release under three times their relaxation energy were off by a median factor of 10, and by up to 10⁵. The other 14 were off by a median factor of about 6,000, and by up to 10¹⁰ or more, nearly all too low, as were all 7 at attractive centres.", "barriers": "Missed. The cross-sections' own had a value for only 11, which missed by 0.02 eV on average, or as much as their size. Of the 16 classical barriers on the curves, 8 were under 0.1 eV, and the rest were 0.12 to 2.3 eV. So a high barrier or a small cross-section here doesn't show that the real capture is slow."}, "known_error": "A random sample, of 69 levels of 25 defects, was repeated in HSE06 in a cell about twice as large, at one k-point. In gaps over 2 eV the levels moved by 0.3% of the gap on average, the relaxation energies by 1.5% of their mean and the barriers by 5% of theirs. In narrower gaps those were 1.3%, 7% and 27%, the last mostly in a few cases. Cross-sections typically moved under twofold, but at worst by over 10⁵ (in Ge). By the later, fuller set of those repeats, about one in nine distances between the minima, and one in seven Huang–Rhys factors, moved by 10% or more. Searching 26 crossings in all coordinates changed their barriers by about 20% of their mean, and lowered 5 by over 0.1 eV. In a small cell, VASP's HSE06 repeated 172 sums of the two relaxation energies to 0.3% of their mean in the wider gaps, and to 0.5% in the narrower. In one more it ended in another electronic state, and was 55% higher. A barrier that rests on an extended curve is rough. Searching 47 defects again, with three times the random moves, found a state that was over 0.1 eV lower at 5 of their 154 stable charges (3%), all in oxides.", "definitions": "Q is the mass-weighted distance along the straight line from the higher charge's minimum (x = 0) to the lower's (x = 1). A charge's relaxation energy is its energy at the other's structure above its own minimum. Its phonon energy is from the cell's curvature along Q about that minimum, and its Huang–Rhys factor counts the phonons in its relaxation. A barrier on the curves is the least classical energy at which the two states meet, with the carrier at its band's edge. Tunnelling or a crossing off the line can make a real activation energy far lower, and a repulsive centre's field adds to it. Marcus's is (released − λ)²/4λ, for the mean relaxation energy λ, where the two are within twofold. A capture is inverted if it releases more than the final charge's relaxation energy. Light's energies are vertical ones, between the level and that band's edge. They're given where they lie in the gap and both charges keep the carrier on the defect, and don't show that it glows. A width is at half height, for a Gaussian. It takes one vibration along the line for all those in the cell, and so is narrower than they would give wherever soft and stiff ones both take part. A cross-section is for direct capture by many phonons alone, into one final structure, and is the coefficient over √(3kT/m), with the density-of-states mass. It leaves out capture through excited or hydrogen-like states, other vibrations, Auger capture and light, so a real one can be far larger. The carrier is taken to be in its band, though many oxides trap holes by themselves. A host's atom between the sites, with an empty site beside it, has sometimes just swung aside by about 1 Å, with its bonds whole. A small v is a vacancy.", "notes_with_values_in_HSE06_unless_they_name_another_method": ["Some of these results are doubtful; see the notes after them."], "band_gap_eV": {"HSE06": 1.09, "DD-r²SCAN": 1.1, "HISS": 1.35, "r²SCAN": 0.77}, "level_above_valence_band_eV": {"HSE06": 0.91, "DD-r²SCAN": 0.8, "HISS": 1.27, "r²SCAN": 0.54}, "distance_between_the_minima_u½Å": {"HSE06": 1.71, "DD-r²SCAN": 1.62, "HISS": 1.71, "r²SCAN": 1.53}, "longest_move_of_an_atom_Å": {"HSE06": 0.09, "DD-r²SCAN": 0.08, "HISS": 0.09, "r²SCAN": 0.08}, "states": [{"charge": 1, "net_spin_μB": 2, "structure_in_HSE06": "One V lies between the sites, with 4 Si at 2.39 to 2.51 Å and 6 Ge at 2.80 to 2.83 Å.", "relaxation_energy_eV": {"HSE06": 0.11, "DD-r²SCAN": 0.1, "HISS": 0.12, "r²SCAN": 0.08}, "phonon_energy_meV": {"HSE06": 17, "DD-r²SCAN": 17, "HISS": 18, "r²SCAN": 17}, "Huang_Rhys_factor": {"HSE06": 6.3, "DD-r²SCAN": 5.6, "HISS": 6.7, "r²SCAN": 4.8}}, {"charge": 0, "net_spin_μB": 1, "structure_in_HSE06": "One V lies between the sites, with 4 Si at 2.42 to 2.53 Å and 6 Ge at 2.78 to 2.84 Å.", "relaxation_energy_eV": {"HSE06": 0.1, "DD-r²SCAN": 0.1, "HISS": 0.1, "r²SCAN": 0.08}, "phonon_energy_meV": {"HSE06": 18, "DD-r²SCAN": 19, "HISS": 19, "r²SCAN": 18}, "Huang_Rhys_factor": {"HSE06": 5.7, "DD-r²SCAN": 5.2, "HISS": 5.4, "r²SCAN": 4.6}}], "electron_capture": {"reaction": "V_i(+1) + e⁻ → V_i(0)", "centre": "attractive", "energy_released_eV": {"HSE06": 0.18, "DD-r²SCAN": 0.3, "HISS": 0.08, "r²SCAN": 0.24}, "barrier_rests_on_an_extended_curve_in": "HSE06, DD-r²SCAN, HISS and r²SCAN", "barrier_on_the_curves_eV": {"HSE06": 0.01, "DD-r²SCAN": 0.12, "HISS": 0.0, "r²SCAN": 0.08}, "Marcus's_barrier_eV": {"HSE06": 0.01, "DD-r²SCAN": 0.11, "HISS": 0.0, "r²SCAN": 0.07}, "emitted_light_eV": {"HSE06": 0.08, "DD-r²SCAN": 0.2, "r²SCAN": 0.15}, "its_width_at_0_K_eV": {"DD-r²SCAN": 0.09, "r²SCAN": 0.09}, "absorbed_light_that_frees_the_carrier_eV": {"HSE06": 0.29, "DD-r²SCAN": 0.4, "HISS": 0.21, "r²SCAN": 0.32}, "doubts_on_the_cross_section": "A value over 1.3e-13 cm² passes what s-wave scattering allows at 300 K, so it only shows that the capture is very fast.", "direct_multiphonon_cross_section_at_300_K_cm²": {"HSE06": 2e-13, "DD-r²SCAN": 1.4e-14, "HISS": 1.4e-13, "r²SCAN": 4.2e-14}, "its_range_among_the_hybrids_in_decades": 1.2, "in_HSE06": {"coupling_eV_per_u½Å": 0.029, "coupling_taken_at": "V_i(0)", "Sommerfeld_factor_at_300_K": 6.7, "coefficient_at_300_K_cm³_per_s": 4.2e-06, "cross_section_cm²": {"150 K": 3.5e-13, "450 K": 1.4e-13}, "its_activation_energy_near_300_K_eV": -0.02}}, "hole_capture": {"reaction": "V_i(0) + h⁺ → V_i(+1)", "centre": "neutral", "energy_released_eV": {"HSE06": 0.91, "DD-r²SCAN": 0.8, "HISS": 1.27, "r²SCAN": 0.54}, "barrier_rests_on_an_extended_curve_in": "HSE06, DD-r²SCAN, HISS and r²SCAN", "barrier_on_the_curves_eV": {"HSE06": 2.22, "DD-r²SCAN": 1.81, "HISS": "over 2.5", "r²SCAN": 0.84}, "Marcus's_barrier_eV": {"HSE06": 1.5, "DD-r²SCAN": 1.26, "HISS": "over 2.5", "r²SCAN": 0.63}, "emitted_light_eV": {"HSE06": 0.8, "DD-r²SCAN": 0.7, "HISS": 1.14, "r²SCAN": 0.45}, "its_width_at_0_K_eV": {"HSE06": 0.1, "DD-r²SCAN": 0.1, "HISS": 0.12, "r²SCAN": 0.09}, "absorbed_light_that_frees_the_carrier_eV": {"HSE06": 1.01, "DD-r²SCAN": 0.89, "r²SCAN": 0.62}, "doubts_on_the_cross_section": "In HSE06 the capture releases over three times its relaxation energy, where one vibration gives far too little, and other routes usually take over. The coupling is that of one of several orbitals of nearly the same energy, so the carrier's own may differ.", "direct_multiphonon_cross_section_at_300_K_cm²": {"HSE06": "under 1e-24", "DD-r²SCAN": "under 1e-24", "HISS": "under 1e-24", "r²SCAN": 1.1e-22}, "in_HSE06": {"coupling_eV_per_u½Å": 0.016, "coupling_taken_at": "V_i(0)", "Sommerfeld_factor_at_300_K": 1.0}}, "agreement_between_methods": {"the_level_lies": {"in the gap's upper half": "HSE06, DD-r²SCAN, HISS and r²SCAN"}, "the_lower_barrier_on_the_curves_is": {"the electron's": "HSE06, DD-r²SCAN, HISS and r²SCAN"}, "the_electron's_capture_is": {"inverted": "HSE06, DD-r²SCAN and r²SCAN", "not inverted": "HISS"}, "the_hole's_capture_is": {"inverted": "HSE06, DD-r²SCAN, HISS and r²SCAN"}, "range_of_λ_among_the_hybrids_as_percent_of_its_mean": 15}, "atoms_in_HSE06": {"orbital_that_takes_the_carrier": "By Löwdin's projections at x = 0.5 and one k-point, which can make like atoms differ, it has 47% on V1 (mostly d) and 9% on Ge3 (mostly p), and 5% on the half of the atoms that is furthest from the defect.", "bonds_and_near_distances_that_change_most_Å_from_+1_to_0": ["Si4–V1 2.512 → 2.416", "Si2–V1 2.510 → 2.416", "Ge5–V1 2.829 → 2.783", "Ge3–V1 2.798 → 2.842", "Ge4–Si1 2.476 → 2.433", "Si1–Ge6 2.476 → 2.433"], "columns": "atom | place at x = 0, in Å from the defect's middle | move to x = 1, in Å | moments at x = 0 and 1, in μB", "nearest_atoms": ["V1 | 0.00 0.00 0.00 | -0.01 0.01 -0.03 | 1.63 0.96", "Si1 | 1.38 -1.38 1.38 | 0.01 -0.01 -0.04 | 0.01 0.01", "Si2 | 1.45 1.45 -1.45 | -0.06 -0.06 0.01 | 0.03 0.01", "Si3 | -1.45 1.45 1.45 | -0.03 0.03 -0.02 | 0.03 0.01", "Si4 | -1.45 -1.45 -1.45 | 0.07 0.06 0.01 | 0.03 0.01", "Ge1 | -2.80 0.02 -0.02 | 0.00 0.02 0.02 | 0.05 0.03", "Ge2 | -0.03 2.80 -0.02 | -0.02 0.00 0.02 | 0.05 0.03", "Ge3 | -0.03 0.02 -2.80 | 0.01 -0.01 -0.08 | 0.05 -0.01", "Ge4 | -0.04 -2.83 -0.04 | 0.02 0.00 0.02 | 0.01 -0.01", "Ge5 | -0.04 0.04 2.83 | 0.00 0.00 -0.08 | 0.01 0.03", "Ge6 | 2.83 0.04 -0.04 | 0.00 -0.02 0.02 | 0.01 -0.01"]}, "curves_in_HSE06": {"columns": "x | Q in u½Å | the cell's energy in eV above its own minimum, of V_i(+1) | of V_i(0). Brackets mark a point that the curve leaves out, as one charge's electrons are changing their state there or before it, and a dash one that wasn't obtained.", "points": ["-5.27 | -9.02 | 2.575 | –", "-3.78 | -6.47 | 1.381 | –", "-2.43 | -4.17 | 0.592 | –", "-1.16 | -1.99 | 0.137 | (0.275)", "0.00 | 0.00 | 0.000 | (0.105)", "0.25 | 0.43 | 0.007 | 0.061", "0.50 | 0.86 | 0.026 | 0.028", "0.75 | 1.28 | 0.060 | 0.007", "1.00 | 1.71 | 0.108 | 0.000", "2.11 | 3.61 | (0.371) | 0.169", "3.04 | 5.22 | – | 0.635", "3.94 | 6.74 | – | 1.429", "4.83 | 8.27 | – | 2.631"]}, "host_crystal": {"primitive_cell_Å": ["2.7734 -2.7734 0.0000", "-2.7734 0.0000 -2.7734", "2.7734 2.7734 0.0000"], "supercell_matrix": [[3, 6, 3], [3, 0, 3], [3, 0, -3]], "nearest_image_Å": 16.6, "means_over_directions_in_HSE06": {"optical_permittivity": 12.37, "static_permittivity": 12.4}, "masses_of_one_band_and_valley_in_HSE06": {"electron": {"density_of_states": 0.33, "harmonic_mean": 0.26}, "hole": {"density_of_states": 0.46, "harmonic_mean": 0.16}}}, "notes_on_the_results": {"notes_with_values_in_HSE06_unless_they_name_another_method": ["This V_i(+1) lies 0.14 eV above the lowest that was found at that charge, which has a net spin of 4 μB against this one's 2. The level between the two charges' lowest states is at 1.05 eV from the valence band's edge.", "At its own structure V_i(+1) has a lower electronic state than the one whose values are given: by 0.05 eV in HSE06 (net spin 4 μB) and 0.14 eV in HISS (net spin 4 μB).", "At the other charge's structure V_i(+1) has a lower electronic state than the one whose values are given: by 0.05 eV in HSE06 (net spin 4 μB) and 0.15 eV in HISS (net spin 4 μB).", "In the search for starts V_i(0) had another spin within 0.1 eV, so its spin is undecided.", "At the other charge's structure V_i(0) has a lower electronic state than the one whose values are given: by 0.13 eV in HISS (net spin 3 μB).", "One carrier changes the net spin by only 1 μB, so no single capture joins the two charges' lowest states.", "In HSE06 and HISS the carrier changes its orbital on the defect between the minima. The curves keep to one orbital, so barriers beyond that change are less sure."]}, "run_times": ["HSE06 relaxation and search for lower electronic states in our DFT code, 4 runs (217 atoms): 85 to 180 s each on one H200.", "HSE06 in our DFT code: both charges' relaxations, the points of both curves, and the searches for lower electronic states (217 atoms): 860 s on one H200.", "HSE06 relaxation of the perfect supercell, and band edges in the primitive cell, in our DFT code (216 atoms): 20 s on one H200.", "HSE06 electron–phonon couplings with the band edges in our DFT code (217 atoms): 277 s on one H200.", "DD-r²SCAN in our DFT code: both charges' relaxations, the points of both curves, and the searches for lower electronic states (217 atoms): 854 s on one H200.", "DD-r²SCAN relaxation of the perfect supercell, and band edges in the primitive cell, in our DFT code (216 atoms): 28 s on one H200.", "HISS in our DFT code: both charges' relaxations, the points of both curves, and the searches for lower electronic states (217 atoms): 1,081 s on one H200.", "HISS relaxation of the perfect supercell, and band edges in the primitive cell, in our DFT code (216 atoms): 24 s on one H200.", "r²SCAN in our DFT code: both charges' relaxations, the points of both curves, and the searches for lower electronic states (217 atoms): 6,103 s on 32 vCPUs (AMD EPYC).", "r²SCAN relaxation of the perfect supercell, and band edges in the primitive cell, in our DFT code (216 atoms): 45 s on 32 vCPUs (AMD EPYC)."]}